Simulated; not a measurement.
{"material": "amorphous SiO₂/largely crystalline HfO₂ with an oxide layer of 75% Lu and 25% Pm", "family": "dipole layers between amorphous silica and largely crystalline hafnia", "design": {"dopant": "Pm", "codopant": "Lu", "share": 75}, "added_cations_1e14_per_cm2": {"Lu": 5.44, "Pm": 1.81}, "method": "Learned potentials made this structure. NEP89 quenched the two films, and PET-MAD relaxed them, and then, with every mass set to 25 u, melted the middle of the stack at 5000 K, held it at 3200 K for 4.5 ps, cooled it to 1400 K in 9 ps and then to 100 K, and relaxed it. r²SCAN in our DFT code at 500 eV (PAW, Γ point, dipole correction) then relaxed it for up to 12 steps, towards 0.12 eV/Å. Atoms tagged 0 stayed where the potentials put them, and those tagged 2 moved as one body. The undoped stacks' and crystalline oxides' values were calculated beforehand in our DFT code, with the same PAW files. A threshold shift is the vacuum step of a blank, which is the same stack with a layer of HfO₂, less this stack's. The learned potential is poor for open 4f shells, so it melted La in place of Pm, and only the DFT relaxation tells the two apart. There Pm is trivalent, with its 4f electrons held in the core, so their levels are left out of the gap.", "check_against_measurements": "This method missed its check: for six elements, differences between mean shifts were 0.32 V off, where 0.25 was allowed and predicting no change gives 0.44. That supports a large change's direction, and not its size. The other quantities are unchecked. No measured shift was compared for Lu. No measured shift was compared for Pm.", "limits": "There is no silicon channel, gate metal or fixed charge, and the layer was put at the interface by hand. The potentials have no explicit long-range electrostatics. PET-MAD's energies favour large dipoles more than r²SCAN's do, so it probably exaggerates differences between layers. The slab's free faces can set its gap. The melt's height is fixed by an assumed volume for each oxide, which the added thickness mostly repeats.", "note": "This is one small glass. Its step scatters from glass to glass by 0.6 to 1.2 V, depending on the layer, so only the mean of many is a prediction. A state's shares are as our DFT code divides it among the atoms, and another division would give other shares.", "caution": "Some of these results are doubtful; see the notes after them.", "zero_of_the_shifts": "The blank only adds HfO₂ to HfO₂, which should shift nothing, yet its vacuum step lies 0.26 ± 0.05 V from that of the stack with no layer, for an unknown cause. So the zero of these shifts is unsure by about that much, and those from the blank were mostly more negative than the measured ones.", "threshold_shift_of_all_cells_V": {"mean": -0.288, "standard_error": 0.068, "cells": 128, "mean_from_the_stack_with_no_layer": -0.024}, "r2SCAN": {"vacuum_step_hafnia_less_silica_eV": -0.767, "slab_gap_eV": 4.236, "highest_filled_state_shares": {"Si": 0.0, "O": 0.88, "Hf": 0.03, "Lu": 0.09, "Pm": 0.0}, "lowest_empty_state_shares": {"Si": 0.0, "O": 0.4, "Hf": 0.57, "Lu": 0.01, "Pm": 0.01}, "threshold_shift_V": -1.028, "largest_force_left_eV_per_angstrom": 0.081, "dopants": {"Lu": {"effective_coordination_number": 5.36, "oxygen_bond_angstrom": 2.187, "share_of_its_oxygens_on_Si": 0.31, "share_of_its_oxygens_on_Hf": 0.72}, "Pm": {"effective_coordination_number": 5.39, "oxygen_bond_angstrom": 2.368, "share_of_its_oxygens_on_Si": 0.7, "share_of_its_oxygens_on_Hf": 0.4}}, "Si_O_Si_bridges": 42, "oxygens_on_one_Si": 12, "O_O_bonds": 0}, "structure_from_the_learned_potentials": {"cell_angstrom": [10.5, 10.5, 29.0], "elements": "Si O O Si O O Si O O O O O O O O O O O Si Si O Si O O O O Si Si O O Si O O Si Si O Si O Si Si O O O O Si Si O O O O O O O Si Si O O O Si Si Si O O Si O O O Si O O O Si O O O O Hf O O O O Hf O O O O Hf O O O O O O Hf O Hf O O Hf O O O O Hf Hf Hf Hf Hf O Hf Hf Hf Hf O Hf Hf Hf O Hf O O O O Hf O Hf O O O O O O O O O O Hf O O Hf O Hf O O O O O Lu Pm Lu Pm O O O O Lu O O Lu Lu O O O Lu", "tags": "00100110100011011001000010011011101100100111100001101101110010010111010111121121111211222212122221221222112121112122112211122111221212221122211211111111111111111111", "positions_angstrom": [[9.808, 4.388, 6.014], [6.827, 3.411, 7.808], [6.73, 7.214, 11.625], [0.954, 9.727, 6.461], [6.502, 7.398, 5.465], [4.891, 6.485, 9.841], [1.885, 5.962, 9.802], [2.878, 5.903, 8.37], [8.442, 7.749, 9.779], [0.759, 0.532, 5.476], [5.803, 4.938, 6.017], [9.678, 7.114, 7.469], [4.966, 5.726, 12.611], [9.573, 2.512, 14.178], [9.866, 4.404, 7.628], [3.33, 8.486, 9.301], [6.267, 2.964, 13.008], [4.779, 7.23, 7.302], [6.358, 0.833, 6.449], [7.151, 3.544, 11.775], [8.28, 4.0, 5.62], [10.03, 7.358, 5.906], [0.396, 3.266, 5.521], [7.738, 0.859, 7.348], [6.414, 4.068, 10.4], [0.888, 8.255, 5.78], [6.811, 3.658, 6.211], [8.041, 8.17, 11.338], [4.86, 7.758, 14.462], [4.859, 0.7, 7.165], [0.092, 3.991, 8.994], [1.747, 7.249, 10.756], [4.606, 0.376, 11.644], [3.263, 0.778, 7.6], [5.836, 3.271, 9.084], [2.765, 4.902, 10.682], [3.914, 7.117, 8.645], [10.159, 9.804, 7.483], [4.264, 1.257, 10.37], [6.037, 6.415, 6.66], [4.265, 3.652, 8.626], [10.347, 1.421, 11.858], [5.666, 1.737, 9.667], [1.604, 3.346, 8.983], [5.353, 6.258, 14.154], [0.844, 1.93, 6.326], [7.196, 6.24, 7.819], [6.655, 10.052, 5.468], [10.175, 5.834, 5.339], [3.471, 2.584, 10.924], [0.365, 5.45, 9.694], [2.39, 1.992, 6.889], [7.851, 2.07, 11.351], [3.029, 3.602, 9.727], [7.415, 8.677, 5.862], [7.566, 9.666, 11.64], [9.632, 3.152, 9.948], [3.254, 0.775, 9.208], [9.21, 0.554, 7.995], [8.287, 7.394, 8.237], [0.347, 2.278, 13.187], [6.299, 2.237, 5.604], [8.869, 8.301, 5.218], [2.821, 8.5, 10.909], [10.222, 1.77, 7.526], [1.767, 1.591, 13.663], [2.2, 9.676, 11.737], [5.207, 6.851, 11.391], [7.6, 8.695, 7.505], [9.158, 0.572, 9.6], [2.43, 9.941, 7.129], [9.316, 1.745, 10.694], [6.634, 2.399, 19.316], [2.246, 1.5, 17.744], [6.236, 7.841, 16.654], [6.257, 8.894, 23.771], [4.875, 1.471, 15.945], [6.243, 7.655, 19.929], [2.759, 8.896, 23.773], [8.135, 10.309, 18.091], [0.411, 7.358, 18.842], [8.005, 6.799, 16.368], [8.208, 4.512, 12.473], [4.503, 6.491, 21.768], [9.723, 7.972, 16.386], [0.872, 3.76, 12.691], [4.502, 2.493, 23.344], [9.755, 6.455, 23.729], [1.005, 9.216, 21.959], [2.755, 3.642, 23.782], [6.455, 2.811, 16.122], [6.253, 1.2, 23.715], [2.91, 0.297, 19.945], [2.756, 10.331, 22.239], [0.998, 1.245, 21.76], [6.257, 10.331, 22.242], [4.501, 1.24, 21.759], [0.887, 10.073, 17.973], [9.756, 10.335, 22.245], [9.757, 8.898, 23.777], [9.564, 5.227, 20.141], [4.506, 9.214, 21.953], [8.006, 1.244, 21.763], [4.507, 7.747, 23.349], [1.007, 1.449, 19.403], [8.162, 1.155, 19.581], [1.003, 2.493, 23.349], [0.791, 6.658, 16.149], [6.25, 3.642, 23.772], [2.826, 9.953, 17.575], [7.823, 6.264, 19.665], [9.824, 9.007, 18.422], [8.008, 7.747, 23.35], [6.141, 5.157, 20.028], [6.254, 5.082, 22.248], [2.754, 5.082, 22.255], [4.543, 6.628, 19.62], [4.878, 0.383, 17.784], [1.006, 7.749, 23.354], [9.753, 1.202, 23.72], [6.846, 5.881, 14.707], [2.824, 5.63, 20.129], [4.303, 3.031, 18.629], [9.755, 5.085, 22.256], [8.009, 6.493, 21.767], [4.283, 7.217, 16.412], [9.815, 10.275, 20.129], [6.227, 0.008, 20.14], [8.006, 3.967, 21.962], [8.009, 9.216, 21.957], [4.099, 8.298, 18.354], [2.756, 6.454, 23.726], [5.257, 0.62, 14.219], [2.751, 1.2, 23.71], [1.004, 3.968, 21.967], [6.258, 6.451, 23.72], [4.73, 1.368, 19.635], [2.359, 7.924, 16.46], [4.501, 3.964, 21.957], [8.004, 2.496, 23.349], [9.753, 3.644, 23.782], [0.932, 5.531, 19.465], [9.695, 2.152, 18.975], [1.001, 6.496, 21.772], [7.742, 5.357, 17.732], [1.473, 3.405, 19.369], [3.312, 10.38, 15.716], [6.504, 0.676, 12.522], [2.987, 4.065, 13.64], [2.63, 3.519, 17.529], [10.144, 5.817, 12.919], [8.193, 7.739, 18.39], [4.302, 5.466, 15.146], [1.266, 5.232, 17.436], [4.145, 8.023, 11.744], [6.108, 3.961, 18.003], [4.564, 5.697, 17.8], [9.335, 5.577, 15.309], [3.167, 10.49, 13.499], [6.338, 9.129, 18.408], [3.538, 2.861, 15.605], [9.243, 7.698, 12.267], [1.488, 5.924, 14.451], [7.879, 3.779, 14.658]]}, "structure_after_r2SCAN": {"cell_angstrom": [10.5, 10.5, 29.0], "elements": "Si O O Si O O Si O O O O O O O O O O O Si Si O Si O O O O Si Si O O Si O O Si Si O Si O Si Si O O O O Si Si O O O O O O O Si Si O O O Si Si Si O O Si O O O Si O O O Si O O O O Hf O O O O Hf O O O O Hf O O O O O O Hf O Hf O O Hf O O O O Hf Hf Hf Hf Hf O Hf Hf Hf Hf O Hf Hf Hf O Hf O O O O Hf O Hf O O O O O O O O O O Hf O O Hf O Hf O O O O O Lu Pm Lu Pm O O O O Lu O O Lu Lu O O O Lu", "tags": "00100110100011011001000010011011101100100111100001101101110010010111010111121121111211222212122221221222112121112122112211122111221212221122211211111111111111111111", "positions_angstrom": [[9.808, 4.388, 6.014], [6.827, 3.411, 7.808], [6.717, 7.205, 11.62], [0.954, 9.727, 6.461], [6.502, 7.398, 5.465], [4.935, 6.47, 9.772], [1.872, 5.934, 9.784], [2.878, 5.903, 8.37], [8.458, 7.698, 9.778], [0.759, 0.532, 5.476], [5.803, 4.938, 6.017], [9.678, 7.114, 7.469], [5.018, 5.512, 12.393], [9.656, 2.321, 14.043], [9.866, 4.404, 7.628], [3.332, 8.48, 9.297], [6.337, 2.87, 12.95], [4.779, 7.23, 7.302], [6.358, 0.833, 6.449], [7.208, 3.468, 11.718], [8.28, 4.0, 5.62], [10.03, 7.358, 5.906], [0.396, 3.266, 5.521], [7.738, 0.859, 7.348], [6.457, 4.034, 10.373], [0.888, 8.255, 5.78], [6.811, 3.658, 6.211], [8.1, 8.065, 11.36], [4.916, 7.413, 14.295], [4.859, 0.7, 7.165], [0.092, 3.954, 8.988], [1.713, 7.226, 10.716], [4.653, 0.319, 11.578], [3.263, 0.778, 7.6], [5.837, 3.266, 9.074], [2.77, 4.888, 10.672], [3.914, 7.117, 8.645], [10.159, 9.804, 7.483], [4.289, 1.239, 10.346], [6.037, 6.415, 6.66], [4.265, 3.652, 8.626], [10.4, 1.269, 11.737], [5.67, 1.723, 9.622], [1.615, 3.325, 8.979], [5.432, 5.932, 13.946], [0.844, 1.93, 6.326], [7.196, 6.24, 7.819], [6.655, 10.052, 5.468], [10.175, 5.834, 5.339], [3.512, 2.576, 10.927], [0.356, 5.4, 9.711], [2.39, 1.992, 6.889], [7.872, 1.987, 11.275], [3.036, 3.588, 9.724], [7.415, 8.677, 5.862], [7.712, 9.587, 11.647], [9.632, 3.073, 9.894], [3.242, 0.789, 9.204], [9.21, 0.554, 7.995], [8.287, 7.394, 8.237], [0.402, 2.169, 13.022], [6.299, 2.237, 5.604], [8.869, 8.301, 5.218], [2.81, 8.441, 10.892], [10.222, 1.77, 7.526], [1.84, 1.563, 13.502], [2.206, 9.628, 11.709], [5.221, 6.784, 11.332], [7.6, 8.695, 7.505], [9.141, 0.484, 9.576], [2.43, 9.941, 7.129], [9.331, 1.665, 10.64], [6.69, 1.992, 19.09], [2.255, 1.106, 17.391], [6.262, 7.409, 16.436], [6.327, 8.416, 23.444], [4.941, 1.209, 15.846], [6.324, 7.198, 19.644], [2.829, 8.419, 23.446], [8.177, 9.921, 17.74], [0.449, 6.88, 18.307], [8.061, 6.51, 16.097], [8.333, 4.372, 12.378], [4.574, 6.014, 21.442], [9.747, 7.742, 16.06], [0.879, 3.633, 12.462], [4.572, 2.016, 23.018], [9.825, 5.978, 23.403], [1.075, 8.738, 21.633], [2.825, 3.164, 23.455], [6.587, 2.46, 15.921], [6.323, 0.723, 23.389], [2.995, -0.114, 19.59], [2.826, 9.853, 21.912], [1.068, 0.768, 21.433], [6.327, 9.854, 21.916], [4.571, 0.763, 21.432], [0.973, 9.676, 17.794], [9.827, 9.858, 21.919], [9.827, 8.421, 23.45], [9.649, 4.809, 19.806], [4.576, 8.736, 21.627], [8.076, 0.767, 21.436], [4.577, 7.27, 23.022], [1.097, 1.048, 19.082], [8.242, 0.729, 19.271], [1.073, 2.016, 23.023], [0.826, 6.368, 15.97], [6.32, 3.164, 23.445], [2.895, 9.54, 17.329], [7.903, 5.834, 19.354], [9.854, 8.641, 18.042], [8.078, 7.27, 23.023], [6.229, 4.707, 19.719], [6.324, 4.604, 21.922], [2.824, 4.605, 21.928], [4.606, 6.202, 19.336], [4.967, -0.117, 17.534], [1.076, 7.272, 23.028], [9.824, 0.725, 23.393], [6.931, 5.589, 14.484], [2.885, 5.198, 19.805], [4.462, 2.409, 17.969], [9.826, 4.608, 21.929], [8.079, 6.016, 21.44], [4.31, 6.806, 16.178], [9.798, 9.802, 19.816], [6.303, -0.424, 19.834], [8.076, 3.49, 21.636], [8.08, 8.739, 21.63], [4.151, 7.849, 18.125], [2.826, 5.977, 23.399], [5.386, 0.359, 14.144], [2.821, 0.722, 23.384], [1.075, 3.491, 21.641], [6.329, 5.974, 23.393], [4.848, 0.932, 19.319], [2.425, 7.615, 16.238], [4.571, 3.487, 21.63], [8.074, 2.018, 23.022], [9.823, 3.167, 23.455], [1.009, 5.09, 19.108], [9.771, 1.731, 18.688], [1.072, 6.019, 21.445], [7.821, 4.974, 17.38], [1.577, 3.006, 19.03], [3.359, 10.081, 15.501], [6.582, 0.576, 12.472], [2.989, 3.873, 13.42], [2.685, 3.112, 17.133], [10.217, 5.621, 12.825], [8.268, 7.341, 18.122], [4.389, 5.091, 14.896], [1.366, 4.82, 17.088], [4.109, 7.9, 11.723], [6.204, 3.585, 17.752], [4.614, 5.24, 17.536], [9.457, 5.317, 15.083], [3.225, 10.441, 13.404], [6.398, 8.7, 18.143], [3.62, 2.533, 15.232], [9.269, 7.503, 12.271], [1.584, 5.676, 14.252], [7.988, 3.536, 14.568]]}, "notes_on_the_results": {"known_limit": "Where our DFT code holds a lanthanide's 4f shell in the core, it uses pslibrary's PAW files with an added f projector. That projector was set by agreement with VASP, so a repeat in VASP isn't wholly independent. "}, "run_times": ["melt and quench of 2 cells with the learned potential PET-MAD, 64 runs (164 atoms): 2,552 to 5,030 s each on 4 vCPUs (AMD EPYC, Intel Xeon).", "r²SCAN relaxation in our DFT code, 128 runs (164 atoms): 147 to 1,136 s each on 16 vCPUs (AMD EPYC, Intel Xeon).", "HSE06 single point in our DFT code, 4 runs (164 atoms): 464 to 1,301 s each on 16 vCPUs (AMD EPYC, Intel Xeon)."]}